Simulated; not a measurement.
{"formula": "BaCaZr2O6", "space_group": "Imm2", "property": "Pockels effect", "method": {"name": "r²SCAN perturbation theory for χ⁽²⁾, the Raman tensors, the Born charges and the vibrations at Γ, in a clamped cell at 0 K and at low optical frequency", "program": "The DFT code, with our own scripts for combining those by Veithen, Gonze and Ghosez's formula", "known_error": "In our tests of χ⁽²⁾, from which the electrons' part follows, on 17 crystals with gaps over 1.5 eV in r²SCAN, a main entry was typically 15% from the one measured with infrared light and at worst 3 times it, in NaNO₂, and small entries were far rougher."}, "notes": ["The electrons' response keeps r²SCAN's own gap, which is about 4.3 eV on its k-mesh, though a mesh can miss the band edges. The electrons' part of r doesn't rest on the vibrations, and is given for its own best directions.", "The remaining notes are on the crystal's structure and ground state.", "The gap in r²SCAN is typically 20 to 30% too narrow, by our tests."], "caution": "Some of these results are doubtful; see the notes after them.", "structure": {"cell": {"a": 5.873, "b": 8.176, "c": 5.823}, "sites": [["Ba", "2a", 0, 0, 0], ["Ca", "2b", 0, 0.5, 0.0279], ["Zr", "4d", 0, 0.2506, 0.5037], ["O", "2a", 0, 0, 0.4438], ["O", "2b", 0, 0.5, 0.6095], ["O", "8e", 0.2332, 0.2955, 0.2328]], "relaxed_in": "r²SCAN", "starting_structure": "a calculated one from the Materials Project"}, "values": {"largest_r_pm_per_V": null, "largest_n3r_pm_per_V": null, "largest_n3r_over_the_permittivity_along_the_field_pm_per_V": null, "largest_electrons_part_pm_per_V": 0.65, "refractive_indices_for_light_polarised": {"along a": 2.096, "along b": 2.096, "along c": 2.094}}, "ground_state": {"method": "r²SCAN", "program": "dft", "energy_above_hull_meV_per_atom": 44, "magnetic_order": "none"}, "notes_on_the_results": {"notes": ["No r is given. A vibration at Γ is imaginary, at 69i cm⁻¹, so in r²SCAN the crystal would distort, unless zero-point motion or heat holds it. The ions' response is given only at a minimum. That vibration's kinetic energy is 62% O and 38% Ca. Moving the atoms along the vibration at 69i cm⁻¹ would lower the space group to Cm.", "The remaining notes are on the crystal's structure and ground state.", "Learned potentials relaxed some other structures of this formula and put them higher, and DFT didn't calculate them, so one may still be lower."]}, "run_times": {"this_property": ["r²SCAN DFPT Raman tensors and χ⁽²⁾ with their ground state (10 atoms, 3×3×3 k-mesh, 4×4×4 k-mesh for the density and further k-points of its own for the field's response): 1.8 min on 16 vCPUs (Intel Xeon).", "r²SCAN DFPT Γ-point phonons, permittivity and Born charges with their ground state (10 atoms, 4×4×4 k-mesh, further k-points of its own for the field's response): 1.7 min on 4 vCPUs (Intel Xeon Platinum 8175M).", "Together these used 36 vCPU-minutes."]}}